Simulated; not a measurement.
{"formula": "ErAu2", "space_group": "I4/mmm", "property": "relaxed structure and ground state", "method": {"name": "BLYP", "program": "our DFT code", "in_general": "The crystal is relaxed with density functional theory in our DFT code, a plane-wave PAW code, using BLYP, a GGA functional, with spin. DFT starts from a learned potential's guess (PET-MAD or PET-OMat) where that lies near the starting structure, and from the starting structure too where the guess goes far. A few collinear magnetic orders are tried wherever a moment survives, and the relaxation keeps the starting symmetry unless such an order lowers it. All this is at 0 K, for perfectly ordered crystals, without zero-point energy, spin–orbit coupling, a Hubbard U or long-range dispersion forces.", "caveats": ["Holding 4f in the core can leave false steps in formation energy against La and Lu, which keep it in the valence. We haven't measured them in BLYP. A frozen 4f shell overstates the lanthanides' contraction. In our r²SCAN tests against measured cells, insulators' volumes were typically 2% too large with Pr or Nd and 1 to 2% too small with Dy to Tm, against 0.5% too large with Y, La or Lu.", "Our PAW files hold the 4f electrons of Er in the core, as those of a trivalent ion, so its 4f moments and levels are left out unless a method treats that shell by name."]}, "notes": ["Er is calculated as trivalent, with its 4f electrons held in the core, so their moment and levels are left out. Its PAW file is pslibrary's, regenerated by Quantum ESPRESSO 7.5's atomic code with an added f projector that was set by agreement with VASP.", "Holding 4f in the core can leave false steps in formation energy against La and Lu, which keep it in the valence. We haven't measured them in BLYP. A frozen 4f shell overstates the lanthanides' contraction. In our r²SCAN tests against measured cells, insulators' volumes were typically 2% too large with Pr or Nd and 1 to 2% too small with Dy to Tm, against 0.5% too large with Y, La or Lu."], "values": {"volume_Å3_per_atom": 22.11, "density_g_per_cm3": 14.05, "formation_energy_eV_per_atom": -0.971, "band_gap_eV": 0.0, "magnetic_order_without_4f_moments": "none"}, "structure": {"cell": {"a": 3.812, "c": 9.13}, "sites": [["Er", "2a", 0, 0, 0], ["Au", "4e", 0, 0, 0.3376]], "relaxed_in": "BLYP", "starting_structure": "a measured one from the Crystallography Open Database", "before_relaxation": {"space_group": "I4/mmm", "cell": {"a": 3.662, "c": 8.92}, "sites": [["Er", "2a", 0, 0, 0], ["Au", "4e", 0, 0, 0.333]]}}, "measured": ["Measured at an unlisted temperature: a = 3.662 Å and c = 8.920 Å (Atoji, The Journal of Chemical Physics, 1972; COD 1510393). The relaxed volume is 10.9% larger. In the measured cell, the relaxed fractional coordinates put every atom within 0.05 Å of its measured place."], "notes_on_the_results": {"notes": ["Relaxed ErAu₂: space group I4/mmm, 3 atoms in the primitive cell, 22.11 Å³ per atom, 14.05 g/cm³", "Neighbours: Er has 10 Au at 3.08 Å. Au has 5 Au (1 at 2.96 and 4 at 3.13 Å) and 5 Er at 3.08 Å. The shortest Er–Er distance is 3.81 Å.", "Formation energy: −0.971 eV per atom, from hcp Er (space group P6_3/mmc) and fcc Au (space group Fm-3m).", "Magnetism: no moments. No lower state came from starting with parallel spins. Er's 4f moment is left out, since its 4f electrons are held in the core.", "Band gap (BLYP): none, so it is a metal. The density of states at the Fermi level, averaged over about 0.1 eV, is 0.38 per eV per atom."]}, "run_times": {"this_calculation": ["Our DFT code, BLYP single point, 4 runs (3 atoms): from 3 s (147 k-points, spin-polarised) to 8 s (512 k-points, spin-polarised, light settings) on 4 vCPUs (Intel Xeon), summing to 19 s.", "Our DFT code, BLYP relaxation, 2 runs (3 atoms): 19 s (600 k-points, 8 steps) and 45 s (3,200 k-points, 5 steps) on 4 vCPUs (Intel Xeon).", "Our DFT code, BLYP single point with band energies (3 atoms, 600 k-points, bands at 278 k-points): 8 s on 4 vCPUs (Intel Xeon).", "Together these used 6.1 vCPU-minutes."]}}